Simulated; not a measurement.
{"formula": "Hf2NbMn3", "space_group": "Amm2", "property": "orbital make-up of the electronic states", "method": {"name": "r²SCAN, with Löwdin's projections of the states", "program": "our DFT code", "known_error": "In our tests on 61 crystals, our DFT code and VASP agreed within 0.05 eV on a centre and 1 point on a share nine times in ten, but another choice of orbitals often changes a share by 10 to 60% of itself, and typically moves a centre by 0.1 eV, or by 0.3 for an early metal's d and 0.7 for a metal's p."}, "notes": ["Our DFT code projects the states on free atoms' orbitals, made orthogonal by Löwdin's method, and our own script averages over energy, so counts and shares are approximate.", "A shell's centre is the mean energy of the middle 80% of its filled states, over all its element's atoms, and its marks are the means around their 10% and 90% points. Its count includes its share of the bonds, so a formally empty shell has one too.", "Energies are from the Fermi level, and states are counted down to −12 eV, or −17 for Hf 5d and Nb 4d. A shell may have gaps between its marks, so its centre is a mean and needn't be a level. Weight in a distant band can pull a mark far out, and the centre too.", "Densities of states are of both spins, and are converged to about 5%, except beside narrow peaks and in dips. Those at the Fermi level are averaged over about 0.1 eV, so beside a steep edge they take in its tail.", "The rest of the states lies in shells that aren't named, such as most elements' outer s, or in no orbital, as between the atoms. Most metals' empty p shells aren't projected on, so their neighbours' counts and shares take in part of that weight.", "These states are calculated without spin–orbit coupling, which would split Hf 5d.", "The remaining notes are on the crystal's structure and ground state.", "r²SCAN can give a metal moments that are too large, or that the real one lacks, and can choose the wrong order.", "r²SCAN's large moments on Mn made several metals' volumes over 5% too large in our tests."], "caution": "The crystal's structure or ground state is in some doubt; see the notes after the results.", "structure": {"cell": {"a": 8.496, "b": 5.298, "c": 8.997}, "sites": [["Hf", "4c", 0.1914, 0, 0], ["Hf", "4c", 0.3216, 0, 0.3229], ["Nb", "4d", 0, 0.2436, 0.2537], ["Mn", "2a", 0, 0, 0.4994], ["Mn", "2b", 0.5, 0, 0.8354], ["Mn", "4c", 0.2629, 0, 0.6608], ["Mn", "4e", 0.5, 0.2444, 0.0771]], "relaxed_in": "r²SCAN", "starting_structure": "a calculated one, made by putting other elements into a structure from the Materials Project or the Crystallography Open Database and relaxing it with the learned potential PET-OMat"}, "values": {"filled_shells": {"Hf 5d": {"electrons_per_atom": 3.1, "centre_eV": -1.68, "lower_mark_eV": -4.0, "upper_mark_eV": -0.3}, "Nb 4d": {"electrons_per_atom": 4.5, "centre_eV": -1.93, "lower_mark_eV": -3.9, "upper_mark_eV": -0.5}, "Mn 3d": {"electrons_per_atom": 5.6, "centre_eV": -2.66, "lower_mark_eV": -3.9, "upper_mark_eV": -0.7}}, "states_at_the_fermi_level_per_eV_per_atom": 0.87, "mean_states_per_eV_per_atom_in_ranges_from_the_fermi_level": {"−1.5 to 0 eV": 1.12, "−0.3 to 0 eV": 0.95, "0 to 0.3 eV": 0.8, "0 to 1.5 eV": 0.98}, "shares_at_the_fermi_level_percent": {"Mn 3d": 38, "Hf 5d": 32, "Nb 4d": 13, "the rest": 17}, "states_at_the_fermi_level_per_eV_per_atom_of_its_element": {"Hf 5d": 0.84, "Nb 4d": 0.67, "Mn 3d": 0.66}}, "ground_state": {"method": "r²SCAN", "program": "our DFT code", "energy_above_hull_meV_per_atom": 45, "magnetic_order": "antiferromagnetic", "kind_of_order_is_decided_in_this_method": false}, "notes_on_the_results": {"notes": ["Within 1.5 eV of the Fermi level the density of states, per eV and atom and averaged over about 0.1 eV, is highest (1.43) at −0.55 eV. It stays above half of that from −1.68 to +0.23 eV, which reaches beyond those 1.5 eV. Within 1.5 eV of the Fermi level it is lowest (0.57) at +0.30 eV.", "The remaining notes are on the crystal's structure and ground state.", "The magnetic order is undecided, since the lowest states are too close to rank with confidence.", "Against the structure on which the magnetic orders were first compared, the lowest one's relaxation strains the crystal by up to 2.4% and shifts atoms by up to 0.14 Å."]}, "run_times": {"this_property": ["Our DFT code, r²SCAN single point with density of states (24 atoms, 140 k-points, 832-point k-mesh for the density of states, spin-polarised): 12 min on 16 vCPUs (AMD EPYC)."]}}